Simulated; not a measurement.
{"formula": "La2Rh3InGe4", "space_group": "P-4m2", "property": "relaxed structure and formation energy", "method": {"name": "r²SCAN", "program": "dft", "known_error": "On alloys and other crystals with few anions or none in our tests, it missed measured formation enthalpies by 0.05 eV per atom and volumes by 1.5% on average. Its competing phases and elements may have used any of our builds. Put on one zero, their energies agreed within 0.13 meV per atom in nine of ten, but about one magnetic run in fifty ended in another state."}, "notes": ["A learned potential took the relaxation's first steps, and DFT finished it. No distortion of lower symmetry was looked for, except any that an order of spins or orbitals brings, so the crystal may be unstable against one.", "The hull is built from a list of measured and predicted phases of these elements, in the same method. Most of those were relaxed by a learned potential and then loosely by DFT, which in a few left the potential's cell as it was.", "In our tests the cohesive energies of 22 transition metals missed by 0.4 eV per atom on average, and a compound carries its elements' errors in proportion.", "The states at the Fermi level are averaged over about 0.1 eV.", "A label such as Rh1 counts that element's sites, in the structure's order.", "The formation energy is relative to double hcp La, fcc Rh, tetragonal In and diamond Ge.", "Our list of phases has no other structure of this formula, so none was compared."], "structure": {"cell": {"a": 4.329, "c": 10.502}, "sites": [["La", "2g", 0, 0.5, 0.2639], ["Rh", "1a", 0, 0, 0], ["Rh", "2g", 0, 0.5, 0.6153], ["In", "1b", 0.5, 0.5, 0], ["Ge", "1c", 0.5, 0.5, 0.5], ["Ge", "1d", 0, 0, 0.5], ["Ge", "2g", 0, 0.5, 0.847]], "relaxed_in": "r²SCAN", "before_relaxation": {"source": "a calculated one from the Alexandria database", "space_group": "P-4m2", "cell": {"a": 4.357, "c": 10.539}, "sites": [["La", "2g", 0, 0.5, 0.2652], ["Rh", "1a", 0, 0, 0], ["Rh", "2g", 0, 0.5, 0.616], ["In", "1b", 0.5, 0.5, 0], ["Ge", "1c", 0.5, 0.5, 0.5], ["Ge", "1d", 0, 0, 0.5], ["Ge", "2g", 0, 0.5, 0.8474]]}}, "values": {"formation_energy_eV_per_atom": -0.814, "energy_above_hull_meV_per_atom": 62, "cohesive_energy_eV_per_atom": 5.02, "band_gap_eV": 0.0, "states_at_fermi_level_per_eV_per_atom": 0.51, "unenhanced_sommerfeld_coefficient_mJ_per_K2_per_mol_of_atoms": 1.2, "density_g_per_cm3": 8.37, "volume_Å3_per_atom": 19.68, "magnetic_order": "none", "dimensions_of_bonding": 3, "is_polar": false, "nearest_neighbours_Å": {"Rh–Ge": 2.43, "In–Ge": 2.7, "La–Ge": 3.28}, "neighbours": {"La": "8 Ge (4 at 3.28 and 4 at 3.29 Å), 6 Rh (4 at 3.31 and 2 at 3.52 Å) and 2 In at 3.52 Å", "Rh1": "4 Ge at 2.70 Å, 4 In at 3.06 Å and 4 La at 3.52 Å", "Rh2": "5 Ge (1 at 2.43 and 4 at 2.48 Å) and 4 La at 3.31 Å", "In": "4 Ge at 2.70 Å, 4 Rh at 3.06 Å and 4 La at 3.52 Å", "Ge1 and Ge2": "4 Rh at 2.48 Å, 4 Ge at 3.06 Å and 4 La at 3.29 Å", "Ge3": "3 Rh (1 at 2.43 and 2 at 2.70 Å), 2 In at 2.70 Å and 4 La at 3.28 Å"}, "shortest_distances_of_other_pairs_Å": {"Rh–Rh": 3.9}, "lowest_mixture_of_other_formulas": [{"formula": "La2Rh3Ge5", "space_group": "Ibam", "share_of_atoms": 0.4, "formation_energy_eV_per_atom": -0.888, "structure_is_from": "the Materials Project"}, {"formula": "LaRh2Ge2", "space_group": "I4/mmm", "share_of_atoms": 0.3, "formation_energy_eV_per_atom": -0.967, "structure_is_from": "the Materials Project"}, {"formula": "LaRhGe2", "space_group": "Cmcm", "share_of_atoms": 0.16, "formation_energy_eV_per_atom": -0.931, "structure_is_from": "the Materials Project"}, {"formula": "LaRhIn5", "space_group": "P4/mmm", "share_of_atoms": 0.14, "formation_energy_eV_per_atom": -0.582, "structure_is_from": "the Materials Project"}], "energy_above_that_mixture_meV_per_atom": 62}, "notes_on_the_results": {"notes": ["No lower state came from starting with parallel or opposed spins."]}, "run_times": {"relaxation_and_ground_state": ["The learned potential PET-MAD, first guess at the structure, which DFT may not use (10 atoms): 9 s on 4 vCPUs (Intel Xeon).", "r²SCAN single point, 9 runs (10 atoms): from 11 s (196 k-points, light settings) to 28 s (192 k-points, spin-polarised, light settings) on 4 vCPUs (AMD EPYC), summing to 2.8 min.", "r²SCAN single point, 3 runs (20 atoms, spin-polarised, light settings): from 18 s (100 k-points) to 25 s (128 k-points) on 16 vCPUs (AMD EPYC), summing to 61 s.", "r²SCAN relaxation (10 atoms, 196 k-points, 5 steps): 34 s on 4 vCPUs (AMD EPYC).", "r²SCAN single point with band energies (10 atoms, 256 k-points, bands at 115 k-points): 14 s on 16 vCPUs (AMD EPYC).", "Together these used 34 vCPU-minutes."]}}